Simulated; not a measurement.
{"formula": "CaAl2O4", "space_group": "P2_1/c", "property": "lattice thermal conductivity", "of": {"temperature_K": 300}, "method": {"name": "the phonons' Boltzmann equation with three-phonon, four-phonon and isotope scattering, and wave-like tunnelling between branches, on forces from r²SCAN", "program": "The DFT code, phono3py 4.13 and FourPhonon 1.3, with our own scripts for the force constants", "known_error": "In our test of r²SCAN near 300 K on 44 crystals that are bonded in three dimensions, it lay typically 13% above single crystals' measured values and 50% above polycrystals', and one in ten was off by a factor of 2."}, "notes": ["The conductivity is a mean over directions, for the perfect lattice as it is at 0 K, whether or not that survives to this temperature.", "The force constants were fitted to the forces in 70 randomly displaced supercells, with Born charges found by perturbation theory with r²SCAN.", "The strongest bonds set the cubic forces' share, which says little of a loosely held atom.", "The carriers' medians are weighted by the heat that each mode carries, and that of the free path needn't be the product of the other two. These medians follow whichever modes still carry the heat, so more scattering can raise them.", "Branches are counted from the lowest at each wavevector.", "The phonons' mesh has 75 wavevectors, and a listed mode's share of the heat is that of all its equivalent wavevectors together. The modes nearest Γ also stand for the longer waves that the mesh misses, so their shares, and those of the lowest frequencies, depend on the mesh. The four-phonon rates are sampled at random, so the lifetime and share of a mode that is scattered mostly that way can be far off.", "Tunnelling between branches is in the conductivity, and is left out of the shares of the heat and of the medians.", "The grains' walls are taken to scatter every phonon. The values by axis within one grain have the bulk crystal's tunnelling.", "An element's sites are numbered in the order in which the structure lists them.", "Wavevectors q are in the reciprocal axes of the conventional cell.", "The remaining notes are on the crystal's structure and ground state.", "The measured crystal that matches it was made under high pressure, and may be only metastable at normal pressure.", "A real form can lie above another if it is made at high pressure or temperature. DFT can also misrank two forms, as r²SCAN puts rutile above anatase, and hcp Co above bcc.", "The gap in r²SCAN is typically 20 to 30% too narrow, by our tests."], "caution": "The crystal's structure or ground state is in some doubt; see the notes after the results.", "structure": {"cell": {"a": 7.937, "b": 8.604, "c": 10.274, "beta": 94.99}, "sites": [["Ca", "4e", 0.0008, 0.2141, 0.128], ["Ca", "4e", 0.4653, 0.2413, 0.1461], ["Al", "4e", 0.1787, 0.5559, 0.1388], ["Al", "4e", 0.2255, 0.0591, 0.3682], ["Al", "4e", 0.2934, 0.6081, 0.6162], ["Al", "4e", 0.304, 0.0976, 0.8901], ["O", "4e", 0.0212, 0.5156, 0.8301], ["O", "4e", 0.151, 0.7424, 0.0726], ["O", "4e", 0.2147, 0.0654, 0.0393], ["O", "4e", 0.23, 0.2442, 0.2921], ["O", "4e", 0.2712, 0.0777, 0.5376], ["O", "4e", 0.2844, 0.5752, 0.2974], ["O", "4e", 0.3495, 0.5665, 0.7824], ["O", "4e", 0.4886, 0.6578, 0.5612]], "relaxed_in": "r²SCAN", "starting_structure": "a measured one from the Crystallography Open Database"}, "values": {"conductivity_W_per_m_K": 2.6, "conductivity_by_axis_W_per_m_K": {"a": 2.6, "b": 2.6, "c": 2.7}, "principal_conductivities_W_per_m_K": [2.5, 2.6, 2.8], "isotopically_pure_conductivity_W_per_m_K": 2.6, "conductivity_in_100_nm_grains_W_per_m_K": 2.3, "conductivity_by_axis_within_one_100_nm_grain_W_per_m_K": {"a": 2.1, "b": 2.2, "c": 2.4}, "frequency_below_which_heat_is_carried_in_100_nm_grains_cm-1": {"50%": 82, "90%": 372}, "percent_of_heat_by_the_lowest_three_branches_in_100_nm_grains": 50, "lattice_thermal_diffusivity_mm2_per_s": 1.1, "isochoric_heat_capacity_MJ_per_m3_K": 2.28, "heat_carriers": {"median_free_path_nm": 12, "median_speed_km_per_s": 3.2, "median_lifetime_ps": 3.8, "percent_of_heat_capacity_that_carries_half_the_heat": 0.64}, "frequency_below_which_heat_is_carried_cm-1": {"50%": 68, "90%": 333}, "percent_of_heat_by_frequency_cm-1": {"0 to 50": 33, "50 to 100": 33, "100 to 150": 8, "150 to 200": 6, "200 to 250": 5, "250 to 300": 3, "300 to 350": 3, "350 to 400": 2, "400 to 450": 1, "450 to 500": 1, "over 500": 5}, "percent_of_heat_by_branch": {"1": 25, "2": 27, "3": 6, "4": 2, "5": 4, "6": 1, "7 to 168": 35}, "modes_that_carry_the_most_heat": [{"branch": 2, "at": "q = (1/5, 0, 0)", "equivalent_wavevectors": 2, "frequency_cm-1": 37, "speed_km_per_s": 4.2, "lifetime_ps": 25, "percent_of_heat": 6.7}, {"branch": 1, "at": "q = (0, 1/5, 0)", "equivalent_wavevectors": 2, "frequency_cm-1": 26, "speed_km_per_s": 3.2, "lifetime_ps": 27, "percent_of_heat": 3.7}, {"branch": 1, "at": "q = (0, 0, 1/3)", "equivalent_wavevectors": 2, "frequency_cm-1": 40, "speed_km_per_s": 3.5, "lifetime_ps": 14, "percent_of_heat": 3.7}, {"branch": 1, "at": "q = (1/5, 0, 0)", "equivalent_wavevectors": 2, "frequency_cm-1": 33, "speed_km_per_s": 3.7, "lifetime_ps": 17, "percent_of_heat": 3.5}, {"branch": 2, "at": "q = (1/5, 1/5, 0)", "equivalent_wavevectors": 4, "frequency_cm-1": 48, "speed_km_per_s": 4.1, "lifetime_ps": 7.9, "percent_of_heat": 3.4}, {"branch": 2, "at": "q = (0, 0, 1/3)", "equivalent_wavevectors": 2, "frequency_cm-1": 45, "speed_km_per_s": 3.8, "lifetime_ps": 11, "percent_of_heat": 3.2}, {"branch": 1, "at": "q = (1/5, 1/5, 0)", "equivalent_wavevectors": 4, "frequency_cm-1": 44, "speed_km_per_s": 3.7, "lifetime_ps": 8.7, "percent_of_heat": 3.1}, {"branch": 2, "at": "q = (0, 1/5, 0)", "equivalent_wavevectors": 2, "frequency_cm-1": 33, "speed_km_per_s": 4.1, "lifetime_ps": 14, "percent_of_heat": 3.1}], "heat_capacity_weighted_anharmonic_linewidth_percent_of_frequency": 2.1, "cubic_forces_at_classical_thermal_displacements_percent_of_harmonic": 15, "four_phonon_percent_of_heat_carrying_phonons_scattering": 15, "tunnelling_percent_of_conductivity": 32}, "ground_state": {"method": "r²SCAN", "program": "dft", "energy_above_hull_meV_per_atom": 10, "magnetic_order": "none"}, "notes_on_the_results": {"notes": ["The direction of the lowest principal value lies 30° from a.", "The conductivity would be 15% higher without four-phonon scattering, and unchanged in the relaxation-time approximation.", "Our own correction for the longest sound waves, which phono3py's mesh samples poorly, gives 13% of the conductivity.", "Tunnelling isn't calculated again for the mean values without four-phonon scattering, with one isotope of each element and in grains, but is held at 0.84 W/(m K).", "By the fitted force constants, the lowest optical mode at Γ is 75 cm⁻¹, with 42% of its kinetic energy on Ca (37% on Ca1), 40% on O (14% on O5) and 18% on Al; and the lowest mode of the waves that double the cell, at q = (0, 0, 1/2), is 56 cm⁻¹, with 39% of its kinetic energy on O, 32% on Ca (18% on Ca1 and 15% on Ca2) and 28% on Al.", "A separate calculation of its harmonic spectrum, by frozen waves, found no imaginary mode at its own wavevectors.", "The remaining notes are on the crystal's structure and ground state.", "The crystal lies 10 meV per atom above another structure of this formula, one from the Materials Project in space group P2_1/m."]}, "run_times": {"this_property": ["Drawing of randomly displaced supercells: 10 s on 4 vCPUs (Intel Xeon).", "r²SCAN single point, 74 runs: from 11 s (168 atoms, 1 k-point) to 77 s (280 atoms, 4 k-points) on 16 vCPUs (AMD EPYC), summing to 37 min.", "r²SCAN DFPT permittivity and Born charges with their ground state (56 atoms, 18 k-points, further k-points of its own for the field's response): 51 s on 16 vCPUs (AMD EPYC).", "phono3py and FourPhonon, phonon Boltzmann transport with three-phonon scattering and randomly sampled four-phonon processes, after a fit of force constants to given forces (56 atoms, 75 three-phonon q-points): 29 min on 32 vCPUs (AMD EPYC).", "Together these used 25 vCPU-hours."]}}